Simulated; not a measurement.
{"formula": "La2Ir3PtAs4", "space_group": "P-4m2", "property": "magnetic moments under pressure", "method": {"name": "r²SCAN, from cells of slightly less and more volume with the shape and atoms relaxed, at 0 K", "program": "dft", "known_error": "In our tests of r²SCAN on three strongly magnetic metals, the net moment's fall with pressure was within 12% of the measured one in two of them, but three times too small in YFe₂, and in 29 crystals whose d ln m/d ln V was 1 or more, another meta-GGA found no magnetic order in half, and typically differed by a factor of two in the rest."}, "notes": ["The values leave out spin–orbit coupling.", "The remaining notes are on the crystal's structure and ground state.", "The magnetic orders were compared without spin–orbit coupling, which is strong on Ir, and can change which is lowest."], "caution": "Some of these results are doubtful; see the notes after them.", "values": {"log_moment_slope_with_log_volume": 2.06, "hydrostatic_bulk_modulus_GPa": 154}, "structure": {"cell": {"a": 4.389, "c": 9.867}, "sites": [["La", "2g", 0, 0.5, 0.2542], ["Ir", "1a", 0, 0, 0], ["Ir", "2g", 0, 0.5, 0.6131], ["Pt", "1b", 0.5, 0.5, 0], ["As", "1c", 0.5, 0.5, 0.5], ["As", "1d", 0, 0, 0.5], ["As", "2g", 0, 0.5, 0.8618]], "relaxed_in": "r²SCAN", "starting_structure": "a calculated one from the Alexandria database"}, "ground_state": {"method": "r²SCAN", "program": "dft", "energy_above_hull_meV_per_atom": 60, "magnetic_order": "antiferromagnetic"}, "notes_on_the_results": {"notes": ["With 2% less and more volume (steps of 0.02 in ln V), and the shape and atoms relaxed, in the same magnetic order, the pressure changes by +3.22 and −2.92 GPa, which is a bulk modulus of 154 GPa. Each 1% of volume changes a by 0.38% and c by 0.25%.", "The integral of the spin density's size, which is 0.06 μB per atom, changes by −4.19% when squeezed and by +4.03% when stretched, so d ln m/d ln V is 2.06.", "Its elastic constants didn't settle whether the structure is mechanically stable, and these results are for it with its symmetry kept.", "The remaining notes are on the crystal's structure and ground state.", "DFT often gives a metal weak moments that the real one lacks, so this one's may not be real.", "Spin–orbit coupling takes the ground state's largest spin moment from 0.39 to 0.24 μB."]}, "run_times": {"this_property": ["r²SCAN relaxation in a fixed cell, 7 runs (20 atoms, 256 k-points, spin-polarised): from 95 s to 4.6 min (both of those: 3 steps) on 16 vCPUs (Intel Xeon), summing to 19 min."]}}